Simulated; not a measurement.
{"formula": "AlV2O4", "space_group": "I4_1/amd", "property": "phonon spectrum", "method": {"name": "harmonic phonons by finite displacements in r²SCAN+U", "program": "Our DFT code for the forces and phonopy 4.13 for the interpolation, with our own scripts for the force constants and sums", "known_error": "In our tests of r²SCAN, 11 of 136 crystals with a measured structure had an imaginary mode, and in 7 crystals whose lowest mode was at 20i to 73i cm⁻¹, VASP's lay within 9 cm⁻¹ of it."}, "notes": ["The force constants are from frozen waves at 4 distinct wavevectors, on a superlattice that is at least 11 Å across.", "The electrons are smeared by 0.15 eV, which weakens any anomaly that comes from the Fermi surface.", "The zone's boundary is listed only where a wave doubles the cell.", "r²SCAN can invent an imaginary mode in a magnetic metal: in our test it gave a stable ferromagnet (hcp Co) a large one, in two programs.", "The k-points can move a metal's low modes far: in our tests a denser mesh raised one by half in one metal, and made a large imaginary one real in another.", "The dispersion's lines are in the reciprocal axes of the conventional cell, and run from Γ up to the wave that doubles the primitive cell. A point with * is interpolated, which is least sure for the lowest branches, and can make a real mode imaginary.", "A negative frequency is an imaginary one.", "Wavevectors q are in the reciprocal axes of the conventional cell.", "The remaining notes are on the crystal's structure and ground state.", "r²SCAN+U can choose the wrong magnetic order, or give one to a crystal that really has none."], "caution": "Some of these results are doubtful; see the notes after them.", "values": {"has_imaginary_modes": true, "most_imaginary_frequency_cm-1": -275, "most_imaginary_at": "q = (1/2, 0, 1/2)", "highest_frequency_cm-1": 772, "optical_frequencies_at_gamma_cm-1": [-235, -158, 201, 209, 209, 218, 218, 270, 280, 280, 288, 319, 378, 378, 381, 397, 408, 428, 428, 429, 446, 446, 450, 455, 455, 475, 478, 478, 478, 492, 531, 696, 699, 699, 700, 700, 705, 710, 759], "frequencies_at_zone_boundary_cm-1": {"q = (1/2, 0, 1/2)": [-275, 132, 142, 164, 174, 197, 202, 208, 244, 255, 259, 270, 291, 344, 378, 379, 384, 391, 403, 403, 407, 419, 425, 427, 431, 434, 434, 442, 452, 461, 467, 520, 528, 541, 688, 695, 697, 700, 700, 704, 717, 772], "q = (0, 0, 1)": [-179, -179, 147, 147, 156, 156, 230, 230, 239, 239, 245, 245, 261, 261, 322, 322, 341, 341, 394, 394, 434, 434, 436, 436, 452, 452, 457, 457, 463, 463, 495, 495, 510, 510, 695, 695, 696, 696, 701, 701, 742, 742], "q = (1/2, 1/2, 0)": [160, 160, 175, 175, 217, 217, 240, 240, 263, 263, 297, 297, 316, 316, 346, 346, 368, 368, 394, 394, 434, 434, 446, 446, 447, 447, 452, 452, 453, 453, 483, 483, 541, 541, 690, 690, 695, 695, 705, 705, 739, 739]}, "dispersion_cm-1": {"(ζ, 0, 0)": {"ζ = 0": [-235, -158, 0, 0, 0, 201, 209, 209, 218, 218, 270, 280, 280, 288, 319, 378, 378, 381, 397, 408, 428, 428, 429, 446, 446, 450, 455, 455, 475, 477, 477, 478, 492, 531, 696, 699, 699, 700, 700, 705, 710, 759], "ζ = 1/2*": [-275, 128, 128, 179, 187, 206, 223, 226, 231, 235, 242, 276, 296, 348, 356, 373, 381, 391, 398, 405, 406, 422, 423, 425, 435, 438, 440, 449, 450, 460, 473, 510, 521, 552, 688, 695, 697, 700, 701, 702, 722, 767], "ζ = 1": [-179, -179, 147, 147, 156, 156, 230, 230, 239, 239, 245, 245, 261, 261, 322, 322, 341, 341, 394, 394, 434, 434, 436, 436, 452, 452, 457, 457, 463, 463, 495, 495, 510, 510, 695, 695, 696, 696, 701, 701, 742, 742]}, "(ζ, ζ, 0)": {"ζ = 0": [-235, -158, 0, 0, 0, 201, 209, 209, 218, 218, 270, 280, 280, 288, 319, 378, 378, 381, 397, 408, 428, 428, 429, 446, 446, 450, 455, 455, 475, 477, 477, 478, 492, 531, 696, 699, 699, 700, 700, 705, 710, 759], "ζ = 1/4*": [-147, -90, 89, 125, 173, 204, 204, 234, 241, 247, 254, 284, 304, 317, 356, 365, 391, 393, 402, 402, 409, 422, 425, 426, 436, 438, 446, 455, 464, 467, 478, 495, 524, 552, 692, 694, 695, 700, 702, 704, 714, 764], "ζ = 1/2": [160, 160, 175, 175, 217, 217, 240, 240, 263, 263, 297, 297, 316, 316, 346, 346, 368, 368, 394, 394, 434, 434, 446, 446, 447, 447, 452, 452, 453, 453, 483, 483, 541, 541, 690, 690, 695, 695, 705, 705, 739, 739]}, "(0, 0, ζ)": {"ζ = 0": [-235, -158, 0, 0, 0, 201, 209, 209, 218, 218, 270, 280, 280, 288, 319, 378, 378, 381, 397, 408, 428, 428, 429, 446, 446, 450, 455, 455, 475, 477, 477, 478, 492, 531, 696, 699, 699, 700, 700, 705, 710, 759], "ζ = 1/2*": [-216, -159, 83, 83, 166, 192, 192, 212, 212, 214, 217, 264, 299, 299, 344, 344, 370, 373, 388, 394, 412, 412, 426, 440, 440, 453, 461, 461, 469, 485, 499, 499, 501, 510, 695, 697, 697, 699, 701, 701, 716, 761], "ζ = 1": [-179, -179, 147, 147, 156, 156, 230, 230, 239, 239, 245, 245, 261, 261, 322, 322, 341, 341, 394, 394, 434, 434, 436, 436, 452, 452, 457, 457, 463, 463, 495, 495, 510, 510, 695, 695, 696, 696, 701, 701, 742, 742]}}, "density_of_states": {"bin_width_cm-1": 40, "percent_of_modes": [0, 0, 1, 3, 5, 9, 6, 2, 6, 9, 14, 14, 4, 4, 0, 0, 0, 15, 2, 2], "percent_imaginary": 2.8}, "mean_frequency_cm-1": null, "zero_point_energy_meV_per_atom": null, "vibrational_entropy_J_per_K_mol_atoms": null, "isochoric_heat_capacity_J_per_K_mol_atoms": null}, "structure": {"origin_choice": 2, "cell": {"a": 5.807, "c": 8.381}, "sites": [["Al", "4a", 0, 0.75, 0.125], ["V", "8d", 0, 0, 0.5], ["O", "16h", 0, -0.0014, 0.2494]], "relaxed_in": "r²SCAN+U (U = 1 eV on V)", "starting_structure": "a calculated one from the Materials Project"}, "ground_state": {"method": "r²SCAN+U", "program": "our DFT code", "energy_above_hull_meV_per_atom": 0, "magnetic_order": "antiferromagnetic"}, "notes_on_the_results": {"notes": ["The imaginary modes weren't calculated again with more k-points, although too few can make one where the bands are steep.", "There are imaginary modes at 3 of the 4 wavevectors that were calculated. The lowest calculated mode is 275i cm⁻¹ at q = (1/2, 0, 1/2). It has 71% of its kinetic energy on V and 22% on O, and moves the atoms mostly perpendicular to c. V moves furthest. So the crystal, as calculated, would distort at 0 K.", "The sums over the modes don't count as values, since they need every mode to be real. With every imaginary mode, which is 2.8% of all, taken as a real one of the same size, the sums over the zone give a mean frequency of 415 cm⁻¹, a zero-point energy of 77.2 meV per atom, and at 298 K an entropy of 14.6 and a heat capacity of 17.8 J/(K·mol of atoms). The lowest gap in the spectrum runs from 553 to 688 cm⁻¹.", "It's calculated as a metal, without LO–TO splitting, so if the real crystal has a gap, the top of each band of modes may be too low.", "The forces are those of its calculated antiferromagnetic order at 0 K.", "Its d or f orbitals are ordered, and how its modes split depends on which of their states the search found.", "The remaining notes are on the crystal's structure and ground state.", "The crystal comes out as a metal with its U, which suits insulators: a U favours moments, and an order of charges or orbitals that would open a gap can be missed."]}, "run_times": {"this_property": ["Our DFT code, r²SCAN+U single point, 35 runs (spin-polarised): from 17 s (14 atoms, 576 k-points) to 3.7 min (28 atoms, 288 k-points) on 16 vCPUs (AMD EPYC), summing to 69 min.", "phonopy, phonon spectrum and thermal properties from given force constants (14 atoms): 3 s on 4 vCPUs (AMD EPYC).", "phonopy, phonon density of states from given force constants (14 atoms): 2 s on 4 vCPUs (AMD EPYC).", "phonopy, phonon dispersion from given force constants (14 atoms): 2 s on 4 vCPUs (AMD EPYC).", "Together these used 18 vCPU-hours."]}}